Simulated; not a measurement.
{"formula": "CdF2", "space_group": "Fm-3m", "property": "the elastic constants, and the bulk, shear and Young's moduli, in a hybrid", "method": {"name": "small strains in a hybrid, starting from the crystal as relaxed in r²SCANh", "program": "dft", "run_in": "r²SCANh", "as_run": ["The DFT code strained the relaxed crystal in r²SCANh. Its stresses are corrected for a coarse k-mesh by runs of r²SCAN."], "in_general": "The crystal is strained slightly along each independent direction, in the hybrid that relaxed it and its own magnetic order. Each cell's atoms are relaxed on a coarse k-mesh, and r²SCAN's change of stress on a fine one corrects for that, except in a magnetic or correlated insulator, or where a strain nearly closes r²SCAN's gap. The moduli are Hill's means at 0 K. The DFT code relaxes the crystal and each strained cell's atoms, and gives the stresses. Our own scripts combine them and fit the constants."}, "notes": ["The DFT code strained the relaxed crystal in r²SCANh. Its stresses are corrected for a coarse k-mesh by runs of r²SCAN."], "values": {"bulk_modulus_in_GPa": 115, "shear_modulus_in_GPa": 36, "Young's_modulus_in_GPa": 97}, "structure": {"cell": {"a": 5.376}, "sites": [["Cd", "4a", 0, 0, 0], ["F", "8c", 0.25, 0.25, 0.25]], "relaxed_in": "r²SCANh", "starting_structure": "a measured one from the Crystallography Open Database"}, "notes_on_the_results": {"notes": ["Elastic constants in GPa (atoms relaxed under strains of about 1%): C₁₁ = 195, C₁₂ = 75.2, C₄₄ = 24.7.", "A polycrystal, by Hill's mean: bulk modulus 115 GPa, shear modulus 35.6 GPa, Young's modulus 96.7 GPa, Poisson's ratio 0.36.", "Held at the hybrid's lattice and not its own, and with its atoms relaxed, r²SCAN gives a bulk modulus of 117 GPa and a shear modulus of 35.2 GPa."]}, "run_times": {"this_calculation": ["r²SCAN relaxation in a fixed cell for the elastic constants, 3 runs (3 atoms, 8×8×8 k-mesh): from 1 s (1 step) to 5 s (3 steps) on 4 vCPUs (AMD EPYC), summing to 11 s.", "r²SCANh relaxation in a fixed cell for the elastic constants, 2 runs (3 atoms, 4×4×4 k-mesh, 2 steps): 5 to 6 s each on 16 vCPUs (AMD EPYC).", "r²SCAN single point for the elastic constants, 4 runs (3 atoms): from 1 s (4×4×4 k-mesh) to 1 s (8×8×8 k-mesh) on 4 vCPUs (AMD EPYC), summing to 4 s.", "Together these used 3.9 vCPU-minutes."]}}